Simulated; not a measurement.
{"series": "A free film of a compound in the phase tetragonal (P4₂/nmc) with (100) faces, 16 layers of cations thick, at its crystal's own lattice, bare", "what_changes": "the compound", "about": "These values are gathered from the members' own records, and the series may have further members that aren't given here. A pair of members is compared in the methods that have both. The methods disagree on it if two put it in opposite orders, each by more than any stated margin, and it's otherwise too close to tell if one is within that margin. Signs are counted likewise. A percentage is null where the mean size is within the margin. Agreement between methods doesn't show that they're right.", "quantities": [{"quantity": "the mean surface energy of its two faces, in J/m²", "methods_and_checks": ["Single points, in VASP unless another code is named, on r²SCAN+rVV10 structures that the learned potential PET-MAD searched, at 0 K with static nuclei. One-shot HSE06 is HSE06's energy and levels on r²SCAN+rVV10's orbitals, without self-consistency. r²SCAN+rVV10's bare surface energies, as means over Wulff shapes, against 17 measured on oxides, nearly all by calorimetry on powders: 28% off on average (our mark is 25%), and 7 are too large in size; the changes between them are 79% off (mark 50%), and 37 of 49 go the right way. This missed our marks. The measurements disagree too: monoclinic ZrO2 has 3.45 J/m² by its heat of solution (Radha et al., 2009), and 1.93 by that of adsorbing water (Drazin and Castro, 2015). r²SCAN+rVV10's shifts of the outer atoms, against 18 from diffraction on TiO2, Al2O3, MgO and ZnO: 64% off on average (our mark is 40%), and 12 are too large in size; 16 of 18 have the right sign. This missed our marks. A search with twice the effort, from another seed, found a lower form, by over 0.02 J/m², in 0 of 40 bare films that keep their phase. The largest gain was 0.00 J/m², or 0% of their mean surface energy. The records give the forms so found, but a film with no such start may have missed as much."], "members": [{"member": "HfO2", "r²SCAN+rVV10": 1.73, "r²SCAN": 1.435, "PBEsol": 1.322, "LDA": 1.587, "one-shot HSE06": 1.271}, {"member": "ZrO2", "r²SCAN+rVV10": 1.651, "r²SCAN": 1.392, "PBEsol": 1.28, "LDA": 1.533, "one-shot HSE06": 1.26}, {"member": "Hf0.5Zr0.5O2", "r²SCAN+rVV10": 1.683, "r²SCAN": 1.405, "PBEsol": 1.297, "LDA": 1.56, "one-shot HSE06": 1.262}], "agreement": {"margin": 0.02, "all methods": {"on_each_member's_sign": {"agree": 3, "disagree": 0}, "on_each_pair's_order": {"agree": 0, "disagree": 0, "too_close_to_tell": 3}}, "r²SCAN against r²SCAN+rVV10": {"on_each_member's_sign": {"agree": 3, "disagree": 0}, "on_each_pair's_order": {"agree": 2, "disagree": 0, "too_close_to_tell": 1}, "mean_difference": -0.277, "mean_absolute_difference_as_percent_of_the_mean_size": 16.4, "mean_absolute_difference_in_changes_between_members_as_percent_of_their_mean_size": 45.6}, "PBEsol against r²SCAN+rVV10": {"on_each_member's_sign": {"agree": 3, "disagree": 0}, "on_each_pair's_order": {"agree": 2, "disagree": 0, "too_close_to_tell": 1}, "mean_difference": -0.388, "mean_absolute_difference_as_percent_of_the_mean_size": 23.0, "mean_absolute_difference_in_changes_between_members_as_percent_of_their_mean_size": 46.8}, "LDA against r²SCAN+rVV10": {"on_each_member's_sign": {"agree": 3, "disagree": 0}, "on_each_pair's_order": {"agree": 3, "disagree": 0}, "mean_difference": -0.128, "mean_absolute_difference_as_percent_of_the_mean_size": 7.6, "mean_absolute_difference_in_changes_between_members_as_percent_of_their_mean_size": 31.6}, "one-shot HSE06 against r²SCAN+rVV10": {"on_each_member's_sign": {"agree": 3, "disagree": 0}, "on_each_pair's_order": {"agree": 0, "disagree": 0, "too_close_to_tell": 3}, "mean_difference": -0.424, "mean_absolute_difference_as_percent_of_the_mean_size": 25.1, "mean_absolute_difference_in_changes_between_members_as_percent_of_their_mean_size": 86.1}}}, {"quantity": "the film's energy over the compound's usual crystal, in meV per cation", "methods_and_checks": ["Single points, in VASP unless another code is named, on r²SCAN+rVV10 structures that the learned potential PET-MAD searched, at 0 K with static nuclei. One-shot HSE06 is HSE06's energy and levels on r²SCAN+rVV10's orbitals, without self-consistency. r²SCAN+rVV10's bare surface energies, as means over Wulff shapes, against 17 measured on oxides, nearly all by calorimetry on powders: 28% off on average (our mark is 25%), and 7 are too large in size; the changes between them are 79% off (mark 50%), and 37 of 49 go the right way. This missed our marks. The measurements disagree too: monoclinic ZrO2 has 3.45 J/m² by its heat of solution (Radha et al., 2009), and 1.93 by that of adsorbing water (Drazin and Castro, 2015). r²SCAN+rVV10's shifts of the outer atoms, against 18 from diffraction on TiO2, Al2O3, MgO and ZnO: 64% off on average (our mark is 40%), and 12 are too large in size; 16 of 18 have the right sign. This missed our marks. A search with twice the effort, from another seed, found a lower form, by over 0.02 J/m², in 0 of 40 bare films that keep their phase. The largest gain was 0.00 J/m², or 0% of their mean surface energy. The records give the forms so found, but a film with no such start may have missed as much."], "members": [{"member": "HfO2", "r²SCAN+rVV10": 375.9, "r²SCAN": 353.4, "PBEsol": 324.4, "LDA": 342.2, "one-shot HSE06": 337.8}, {"member": "ZrO2", "r²SCAN+rVV10": 301.9, "r²SCAN": 282.9, "PBEsol": 265.4, "LDA": 278.5, "one-shot HSE06": 280.6}, {"member": "Hf0.5Zr0.5O2", "r²SCAN+rVV10": 338.0, "r²SCAN": 317.0, "PBEsol": 294.4, "LDA": 310.3, "one-shot HSE06": 308.1}], "agreement": {"margin": 3.0, "all methods": {"on_each_member's_sign": {"agree": 3, "disagree": 0}, "on_each_pair's_order": {"agree": 3, "disagree": 0}}, "r²SCAN against r²SCAN+rVV10": {"on_each_member's_sign": {"agree": 3, "disagree": 0}, "on_each_pair's_order": {"agree": 3, "disagree": 0}, "mean_difference": -20.8, "mean_absolute_difference_as_percent_of_the_mean_size": 6.2, "mean_absolute_difference_in_changes_between_members_as_percent_of_their_mean_size": 4.7}, "PBEsol against r²SCAN+rVV10": {"on_each_member's_sign": {"agree": 3, "disagree": 0}, "on_each_pair's_order": {"agree": 3, "disagree": 0}, "mean_difference": -43.9, "mean_absolute_difference_as_percent_of_the_mean_size": 13.0, "mean_absolute_difference_in_changes_between_members_as_percent_of_their_mean_size": 20.3}, "LDA against r²SCAN+rVV10": {"on_each_member's_sign": {"agree": 3, "disagree": 0}, "on_each_pair's_order": {"agree": 3, "disagree": 0}, "mean_difference": -28.3, "mean_absolute_difference_as_percent_of_the_mean_size": 8.3, "mean_absolute_difference_in_changes_between_members_as_percent_of_their_mean_size": 13.9}, "one-shot HSE06 against r²SCAN+rVV10": {"on_each_member's_sign": {"agree": 3, "disagree": 0}, "on_each_pair's_order": {"agree": 3, "disagree": 0}, "mean_difference": -29.8, "mean_absolute_difference_as_percent_of_the_mean_size": 8.8, "mean_absolute_difference_in_changes_between_members_as_percent_of_their_mean_size": 22.7}}}, {"quantity": "the film's gap, in eV", "methods_and_checks": ["Single points, in VASP unless another code is named, on r²SCAN+rVV10 structures that the learned potential PET-MAD searched, at 0 K with static nuclei. One-shot HSE06 is HSE06's energy and levels on r²SCAN+rVV10's orbitals, without self-consistency. The crystals' ionisation energies in HSE06, one-shot or self-consistent, against 9 from photoemission on oxides and GaN: 7% off on average (our mark is 10%), and 3 are too large in size; the changes between them are 71% off (mark 50%), and 24 of 27 go the right way. This missed our marks. A search with twice the effort, from another seed, found a lower form, by over 0.02 J/m², in 0 of 40 bare films that keep their phase. The largest gain was 0.00 J/m², or 0% of their mean surface energy. The records give the forms so found, but a film with no such start may have missed as much. One-shot gaps are wider than self-consistent ones by 10% in TiO2, 32% in CeO2, and within 5% of them in our other compounds that had both."], "members": [{"member": "HfO2", "r²SCAN+rVV10": 4.22, "one-shot HSE06": 5.37}, {"member": "ZrO2", "r²SCAN+rVV10": 3.95, "one-shot HSE06": 5.13}, {"member": "Hf0.5Zr0.5O2", "r²SCAN+rVV10": 3.98, "one-shot HSE06": 5.17}], "agreement": {"margin": 0.05, "one-shot HSE06 against r²SCAN+rVV10": {"on_each_member's_sign": {"agree": 3, "disagree": 0}, "on_each_pair's_order": {"agree": 2, "disagree": 0, "too_close_to_tell": 1}, "mean_difference": 1.17, "mean_absolute_difference_as_percent_of_the_mean_size": 29.0, "mean_absolute_difference_in_changes_between_members_as_percent_of_their_mean_size": 14.8}}}, {"quantity": "the crystal's ionisation energy through the film's faces, as their mean, in eV", "methods_and_checks": ["Single points, in VASP unless another code is named, on r²SCAN+rVV10 structures that the learned potential PET-MAD searched, at 0 K with static nuclei. One-shot HSE06 is HSE06's energy and levels on r²SCAN+rVV10's orbitals, without self-consistency. The crystals' ionisation energies in HSE06, one-shot or self-consistent, against 9 from photoemission on oxides and GaN: 7% off on average (our mark is 10%), and 3 are too large in size; the changes between them are 71% off (mark 50%), and 24 of 27 go the right way. This missed our marks. A search with twice the effort, from another seed, found a lower form, by over 0.02 J/m², in 0 of 40 bare films that keep their phase. The largest gain was 0.00 J/m², or 0% of their mean surface energy. The records give the forms so found, but a film with no such start may have missed as much. One-shot gaps are wider than self-consistent ones by 10% in TiO2, 32% in CeO2, and within 5% of them in our other compounds that had both."], "members": [{"member": "HfO2", "r²SCAN+rVV10": 6.2, "one-shot HSE06": 6.91}, {"member": "ZrO2", "r²SCAN+rVV10": 6.17, "one-shot HSE06": 6.89}, {"member": "Hf0.5Zr0.5O2", "r²SCAN+rVV10": 6.2, "one-shot HSE06": 6.9}], "agreement": {"margin": 0.05, "one-shot HSE06 against r²SCAN+rVV10": {"on_each_member's_sign": {"agree": 3, "disagree": 0}, "on_each_pair's_order": {"agree": 0, "disagree": 0, "too_close_to_tell": 3}, "mean_difference": 0.71, "mean_absolute_difference_as_percent_of_the_mean_size": 11.5, "mean_absolute_difference_in_changes_between_members_as_percent_of_their_mean_size": null}}}, {"quantity": "the mean surface stress, in N/m", "methods_and_checks": ["Single points, in VASP unless another code is named, on r²SCAN+rVV10 structures that the learned potential PET-MAD searched, at 0 K with static nuclei. One-shot HSE06 is HSE06's energy and levels on r²SCAN+rVV10's orbitals, without self-consistency. It hasn't been checked against measurements. A search with twice the effort, from another seed, found a lower form, by over 0.02 J/m², in 0 of 40 bare films that keep their phase. The largest gain was 0.00 J/m², or 0% of their mean surface energy. The records give the forms so found, but a film with no such start may have missed as much."], "members": [{"member": "HfO2", "r²SCAN+rVV10": 1.96}, {"member": "ZrO2", "r²SCAN+rVV10": 1.82}, {"member": "Hf0.5Zr0.5O2", "r²SCAN+rVV10": 1.95}]}]}